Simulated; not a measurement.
{"formula": "Ca5(BO3)3F", "space_group": "Cm", "property": "point defect", "of": {"defect": "S on F's site"}, "method": {"name": "r²SCAN supercell at one k-point, searched from several starting structures in PBEsol, relaxed in VASP, given its energies by single points in our DFT code, corrected for its size, and set against HSE06's band edges", "program": "VASP 6.6.1 for the supercells' structures, with our DFT code for their energies, our DFT code for the band edges and the permittivity, and pydefect 0.10.1 for the correction", "known_error": "Twenty-four acceptors' levels were 0.26 eV from measured ones on average, and mostly too deep; formation energies were 0.5 eV off for Schottky and Frenkel pairs, nearly all in halides, and a like calculation of neutral oxygen vacancies was 0.8 eV off. All those tests but the oxygen vacancies' had VASP's energies for the supercells, and not our DFT code's. The cells weren't relaxed again in our DFT code, which would usually change the energies only slightly. A capture's relaxation and emission peak are more sensitive to that."}, "notes": ["Charges from +1 to −1 were calculated, in a supercell of 72 atoms whose images lie 9.7 Å apart. There, at one mean-value k-point, away from Γ, VASP relaxed nine defect structures with PBEsol, and then, with r²SCAN, the best at each charge that the defect held. A relaxation stops, often at its first step in the second functional, once it is predicted to gain under 4 meV more in the first or 8 meV in the second, and that gain is counted. One that runs out of steps may have up to 50 meV left. The size correction (after Kumagai and Oba) uses a static permittivity of 7.2 to 14.9 by axis.", "The remaining notes are on the crystal's structure and ground state.", "The gap in r²SCAN is typically 20 to 30% too narrow, by our tests."], "caution": "Some of these results are doubtful; see the notes after them.", "structure": {"cell": {"a": 8.122, "b": 16.041, "c": 3.534, "beta": 100.77}, "sites": [["Ca", "2a", 0, 0, 0], ["Ca", "4b", 0.112, 0.3824, 0.2933], ["Ca", "4b", 0.235, 0.1783, 0.6357], ["B", "2a", 0.3542, 0, 0.6758], ["B", "4b", 0.4194, 0.304, 0.0495], ["O", "2a", 0.1822, 0, 0.5869], ["O", "4b", 0.0569, 0.1453, 0.06], ["O", "4b", 0.2639, 0.3272, 0.8476], ["O", "4b", 0.4321, 0.2282, 0.2368], ["O", "4b", 0.4413, 0.0742, 0.7212], ["F", "2a", 0.7952, 0, 0.3928]], "relaxed_in": "r²SCAN", "starting_structure": "a measured one from the Crystallography Open Database"}, "values": {"host_band_gap_eV": 6.04, "stable_charges": [1, 0, -1], "transition_levels": [{"charges": "+1/0", "above_valence_band_eV": 1.54, "below_conduction_band_eV": 4.5}, {"charges": "0/-1", "above_valence_band_eV": 1.69, "below_conduction_band_eV": 4.35}], "formation_energy_with_fermi_level_at_valence_band_top_eV": {"+1": null, "0": 2.62, "-1": 4.31}, "formation_energy_with_fermi_level_in_mid_gap_eV": 1.29, "growth_for_these_energies": {"favours_the_defect": "most", "chemical_potentials_from_elements_at_0_K_eV": {"S": -0.27, "F": -4.04}, "in_equilibrium_with": ["solid CaF₂ from the Materials Project", "solid Ca₃(BO₃)₂ from the Materials Project", "solid CaS from the Materials Project", "solid Ca₂B₂O₅ from the Materials Project", "solid CaSO₄ from the Materials Project"]}, "unpaired_electrons": {"+1": null, "0": 1, "-1": 0}, "capture_of_a_carrier": {"charge_before": 0, "captures": "electron", "zero_phonon_line_eV": 4.35, "relaxation_energy_eV": 1.12, "mean_phonon_energy_meV": 59, "huang_rhys_factor": null, "classical_barrier_to_nonradiative_capture_eV": null, "emission_peak_if_radiative_eV": 3.24, "emission_width_at_300_K_eV": 0.67}}, "ground_state": {"method": "r²SCAN", "program": "our DFT code", "energy_above_hull_meV_per_atom": 4, "magnetic_order": "none"}, "notes_on_the_results": {"notes": ["Aligned by the mean electrostatic potential, HSE06's valence-band top lies 0.81 eV below r²SCAN's, and its conduction-band bottom 0.34 eV above r²SCAN's, whose gap is 4.90 eV with the supercell's settings. Unless it is said below, a deep level stays put while those edges move, so its depth changes by that edge's shift.", "The formation energies and levels are from single points in our DFT code with r²SCAN, at the same k-point, on the structures that VASP relaxed: the perfect cell's and the defect's at charges of +1, 0 and −1. The elements' energies are our DFT code's too, as the chemical potentials are. The structures, the spins, the orbitals that decide which states count and the relaxation that follows a capture are VASP's. So are r²SCAN's own gap and band edges above.", "At a charge of −1, it has 4 Ca at 2.54 to 2.57 Å, where F had 4 Ca at 2.36 to 2.46 Å. At a charge of 0, with one unpaired electron and 62% of the atoms' spin on one S, it has 4 Ca at 2.58 to 2.73 Å and 1 O at 2.92 Å, where F had 4 Ca at 2.36 to 2.46 Å, and lies 0.3 Å off the site. At a charge of +1, it has 1 O at 1.75 Å and 2 Ca at 2.56 to 2.59 Å, where F had 4 Ca at 2.36 to 2.46 Å (of which 2 Ca are now 2.90 to 2.96 Å away), and lies 0.9 Å off the site.", "These energies put the crystal 4 meV per atom above its competing phases of other formulas, which is within the functional's error, so it is taken as level with them, which narrows the chemical potentials' range or fixes them.", "At a charge of 0 the defect can capture an electron from the conduction-band bottom, which frees 4.35 eV. The atoms then move, by 3.6 amu^½ Å in mass-weighted distance, and give 1.12 eV to phonons, so the emission peaks at 3.24 eV. Of that relaxation, 0.49 eV is the correction for the cell's size, mostly for the ions' polarisation beyond it. The motion and its forces are only those within the cell. By the forces that set off that motion, the phonons' mean energy is 59 meV. That makes the band 0.60 eV wide at half its height in the cold, and 0.67 eV at 300 K. The classical barrier to capture and the Huang–Rhys factor are too sensitive to the small forces that were left on the initial structure to be given. Any error in HSE06's gap passes into these energies. Stiff modes rule the phonons' mean energy, so a Huang–Rhys factor made from it would be a lower bound. In our tests in GaN, this method's emission peaks were 0.15 to 0.9 eV too low.", "At a charge of +1 at least one starting structure didn't settle, or rearranged the whole cell, and is left out.", "F₂ and O₂ are taken as no richer than at 1000 K and 1 bar, and all else is at 0 K. With the Fermi level less than 1.74 eV below the conduction-band bottom its energy is below zero, so it would form until it had pushed the Fermi level back.", "The charge 0 is stable by only 0.07 eV, which is within this method's error, so it may not be stable at all. Only the nearest neighbours are listed, so longer bonds may be left out. HSE06 often makes so wide a gap too narrow, by a few tenths of an eV or, in the widest, by over 2 eV, so levels may lie further from one edge or both than is given, and one just inside the true gap may be missed. The edges' error also passes into the formation energies of charged states, and of those with a shallow or localised carrier.", "With two or more holes, this defect may have a lower structure than the search found, since the atoms around it can then bond or move in more ways than were tried. So the values that this is likeliest to change aren't given, and the others are for the structures that were found."]}, "run_times": {"this_property": ["Our DFT code, r²SCAN single point (18 atoms, 48 k-points): 20 s on 4 vCPUs (Intel Xeon).", "Our DFT code, HSE06 single point with band energies (18 atoms, 24 k-points, bands at 1 k-point): 33 s on 16 vCPUs (AMD EPYC).", "Our DFT code, r²SCAN single point with band energies (18 atoms, 81 k-points, bands at 4 k-points): 35 s on 4 vCPUs (Intel Xeon).", "Our DFT code, r²SCAN DFPT Γ-point phonons, permittivity and Born charges with their ground state (18 atoms, 48 k-points, further k-points of its own for the field's response): 5 s on one H100 GPU.", "pydefect, finite-size charge corrections, 10 runs: 2 to 4 s each on 4 vCPUs, summing to 24 s.", "Our DFT code, r²SCAN single point, 4 runs (72 atoms, 1 k-point): from 16 s (charged cell) to 45 s (spin-polarised) on 4 vCPUs (Intel Xeon), summing to 99 s.", "Its runs, timed or not, include those on the perfect crystal, and any on an element, but not those behind its hull of competing phases."]}}